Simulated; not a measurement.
{"formula": "Li4TbDy3Te8", "space_group": "R-3m", "property": "effective masses", "method": {"name": "r²SCAN+rVV10 without spin–orbit coupling or phonons, as the bare bands' conductivity masses, averaged over each edge's carriers at 300 K", "program": "Our DFT code and BoltzTraP2 26.3.1", "known_error": "We have no test with 4f electrons in the core, and in our tests against HSE06 with spin–orbit coupling, r²SCAN's mean masses were 8% off for the electrons of 12 semiconductors and 13% off for the holes of nine, which were mostly too light."}, "notes": ["A carrier's mass is the harmonic mean over directions.", "The distance to the next band is the least at one k-point, among the states within 0.1 eV of the edge.", "Spin–orbit coupling on its heavy atoms can change the masses markedly.", "Real 4f levels, which are left out, can lie within the gap, and then take the place of a band edge.", "The calculated cell is nearly 4 copies of a smaller one. That folds the bands, so the next band can be the same one, brought from another wavevector.", "The remaining notes are on the crystal's structure and ground state.", "Tb and Dy are calculated as trivalent, with their 4f electrons held in the core, so those moments and levels are left out. Their PAW files are pslibrary's, regenerated with an added f projector that was set by agreement with VASP.", "The gap in r²SCAN+rVV10 is typically 20 to 30% too narrow, by our tests.", "With spin–orbit coupling a gap in r²SCAN+rVV10 is usually too narrow, so it needn't be nearer the real one than the gap without.", "The ground state's values with spin–orbit coupling are our DFT code's without it, plus the changes that VASP finds in r²SCAN, since our DFT code can't add it with our PAW files that hold 4f electrons in the core."], "caution": "The crystal's structure or ground state is in some doubt; see the notes after the results.", "structure": {"cell": {"a": 8.637, "c": 21.048}, "sites": [["Li", "3a", 0, 0, 0], ["Li", "9e", 0.5, 0, 0], ["Tb", "3b", 0, 0, 0.5], ["Dy", "9d", 0.5, 0, 0.5], ["Te", "6c", 0, 0, 0.2515], ["Te", "18h", 0.1662, 0.8338, 0.0817]], "relaxed_in": "r²SCAN+rVV10", "starting_structure": "a calculated one from the Alexandria database"}, "values": {"electron_mass_mₑ": 0.4, "electron_masses_by_direction_mₑ": {"in the ab plane": 0.36, "along c": 0.49}, "electron_density_of_states_mass_mₑ": 1.0, "effective_density_of_conduction_states_at_300_K_per_cm3": 2.6e+19, "distance_to_the_next_conduction_band_eV": 0.0, "hole_mass_mₑ": 0.57, "hole_masses_by_direction_mₑ": {"in the ab plane": 0.97, "along c": 0.31}, "hole_density_of_states_mass_mₑ": 1.6, "effective_density_of_valence_states_at_300_K_per_cm3": 5.2e+19, "distance_to_the_next_valence_band_eV": 0.0}, "ground_state": {"method": "r²SCAN+rVV10", "program": "our DFT code", "energy_above_hull_meV_per_atom": 0, "magnetic_order_without_4f_moments": "none"}, "notes_on_the_results": {"notes": ["Three bands meet at the conduction bottom, to within 5 meV.", "The remaining notes are on the crystal's structure and ground state.", "The ground state's band edges weren't searched for again with spin–orbit coupling, so its gap with that may be too wide."]}, "run_times": {"this_property": ["Our DFT code, r²SCAN+rVV10 single point with band energies, 6 runs (16 atoms, 3×3×3 k-mesh): from 5 s (bands at 19 k-points) to 92 s (bands at 251 k-points) on 16 vCPUs, summing to 5.0 min.", "Our DFT code, r²SCAN+rVV10 single point with band energies (16 atoms, 3×3×3 k-mesh, bands at 1 k-point): 13 s on 4 vCPUs (Intel Xeon).", "BoltzTraP2, band interpolation and Boltzmann transport (16 atoms, 6 bands, 602 irreducible k-points): 8 s on 4 vCPUs (AMD EPYC).", "Together these used 81 vCPU-minutes."]}}